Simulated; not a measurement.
{"formula": "K2NaFeF6", "space_group": "Fm-3m", "property": "magnetocrystalline anisotropy and orbital moments", "method": {"name": "r²SCAN with spin–orbit coupling, in the projected form, by second variation", "program": "dft", "known_error": "On insulators with first-row d³ or high-spin d⁵ ions in our tests, it missed the measured anisotropy by up to 0.35 meV per magnetic atom. On eight of those in the DFT code, second variation missed by up to 0.13 meV, which was half of that crystal's measured value, and gave the wrong sign for one with a tiny anisotropy. r²SCAN has no unique form for spins that can tilt. On 60 random magnets with small cells, in the DFT code but with older PAW data and coarser k-meshes, the spin–orbit part in its multicollinear form, which we trust less, differed from the projected form's by a median of 21%, and had the other sign for 6. In the projected form, second variation came within 10% of self-consistent runs for 56 of the 58 of those that had both."}, "notes": ["These values belong to the calculated collinear order, which may well not be the real one, and another order would have others.", "The anisotropy is for 0 K, and includes the dipolar energy. We haven't tested the orbital moments against measurements.", "The remaining notes are on the crystal's structure and ground state.", "In our tests on five chlorides and bromides, the gap in r²SCAN with a U was up to 1.5 eV too narrow. We have tested no fluoride, whose gap may be several eV too narrow.", "r²SCAN+U can choose the wrong magnetic order, or give one to a crystal that really has none."], "caution": "Some of these results are doubtful; see the notes after them.", "values": {"anisotropy_constant_MJ_per_m3": -0.036, "anisotropy_energy_meV_per_magnetic_atom": -0.032, "easy_plane_at_right_angles_to": "c", "direction_is_clear_of_the_known_error": false, "orbital_moments_μB": {"spins along c": {"Fe": 0.011}, "spins along a": {"Fe": 0.011}}}, "structure": {"cell": {"a": 8.293}, "sites": [["K", "8c", 0.25, 0.25, 0.25], ["Na", "4a", 0, 0, 0], ["Fe", "4b", 0.5, 0.5, 0.5], ["F", "24e", 0.2666, 0, 0]], "relaxed_in": "r²SCAN+U (U = 2.5 eV on Fe)", "starting_structure": "a calculated one from the Materials Project"}, "ground_state": {"method": "r²SCAN+U", "program": "dft", "energy_above_hull_meV_per_atom": 0, "magnetic_order": "antiferromagnetic"}, "notes_on_the_results": {"notes": ["In the calculated order, spins are opposed in 2/3 of the Fe–Fe pairs at 5.86 Å and in none at 8.29 Å. The real crystal's pattern can be another.", "Spin–orbit coupling is added to the collinear state by second variation. In r²SCAN the spin moments within atomic spheres are Fe ±4.03, F ±0.10 μB. This calculation leaves out the U, so its moments and gap differ from the ground state's. Without spin–orbit coupling, and on a rough k-mesh, the gap is about 2.8 eV.", "The spins come out lying in the plane at right angles to c. Along c they cost 0.0319 meV per magnetic atom more, so K = −0.0358 MJ/m³. K is less than semilocal functionals usually miss by in an insulator, so which direction is easier isn't settled. The order has less symmetry than the crystal, and this is for the domain whose spins are reversed by the shortest step along [011] and kept by that along [110].", "In meV per magnetic atom, the energy along a less that along c is made of −0.0009 from spin–orbit coupling in second variation and −0.0310 from the dipolar fields between the atoms (without a sample's shape). Half the change in each element's spin–orbit energy is K +0.0000, Na +0.0000, Fe −0.0009, F +0.0001. That splits what two elements cause together equally between them, and would add up to the first part if second order were exact.", "Orbital moments are means over a site's atoms, projected on orthogonalised (Löwdin) atomic orbitals, in second variation, and positive where parallel to the atom's spin.", "The dipolar part is summed over the spin density of the run without spin–orbit coupling. It leaves out each atom's field on itself, taking an atom to be all the points that lie nearest to it.", "In its projected form, r²SCAN sees the spin density only along the direction that is being tested, so a tilt of the spins away from that direction has no exchange field.", "The finest k-mesh has 256 points, with a smearing of 0.05 eV. The directions are compared by their free energies at that smearing. The PAW data and the cutoff, of 627 eV, are the defaults of the DFT code."]}, "run_times": {"this_property": ["r²SCAN single point (20 atoms, 32 k-points, spin-polarised): 31 s on 4 vCPUs (Intel Xeon).", "NumPy and SciPy, dipolar sum over the spin density: 21 s on 4 vCPUs (Intel Xeon).", "r²SCAN single point with force-theorem magnetic anisotropy, continued from the converged state, 2 runs (20 atoms, 32 k-points, spin-polarised): 88 s and 3.7 min (256-point k-mesh for the non-self-consistent bands) on 4 vCPUs (Intel Xeon).", "Together these used 24 vCPU-minutes."]}}